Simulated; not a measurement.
{"formula": "Mg3Au4In7", "space_group": "C2/m", "property": "electric field gradients and quadrupole couplings", "method": {"name": "r²SCAN", "program": "dft", "known_error": "These runs use's own PAW data, which differ from the ground state's."}, "notes": ["The gradients are for atoms at rest. Vzz is the tensor's principal value of largest size. A coupling is the size of eQVzz/h, for the isotope's tabulated quadrupole moment Q (Stone, IAEA, INDC(NDS)-0833, 2021). A site's number counts its element's sites in the structure's order.", "Spin–orbit coupling is left out, which can move the gradients at and beside Au and In. In our tests it moved some heavy elements' by next to nothing, and Bi's in Bi₂Se₃ by over half."], "caution": "Some of these results are doubtful; see the notes after them.", "structure": {"cell": {"a": 18.394, "b": 3.297, "c": 11.507, "beta": 116.86}, "sites": [["Mg", "2a", 0, 0, 0], ["Mg", "4i", 0.2642, 0, 0.2946], ["Au", "4i", 0.1608, 0, 0.8126], ["Au", "4i", 0.3893, 0, 0.7959], ["In", "2c", 0, 0, 0.5], ["In", "4i", 0.1587, 0, 0.4426], ["In", "4i", 0.3286, 0, 0.9753], ["In", "4i", 0.5197, 0, 0.74]], "relaxed_in": "r²SCAN", "starting_structure": "a guess, made by putting other elements into a known structure and scaling its cell"}, "values": {"sites": {"Mg1": {"Vzz_1e21_V_per_m2": 2.57, "asymmetry": 0.27, "isotope": "25Mg", "quadrupole_coupling_size_MHz": 12.4, "highest_NQR_line_MHz": 3.66}, "Mg2": {"Vzz_1e21_V_per_m2": 1.3, "asymmetry": 0.81, "isotope": "25Mg", "quadrupole_coupling_size_MHz": 6.24, "highest_NQR_line_MHz": 1.7}, "Au1": {"Vzz_1e21_V_per_m2": -10.0, "asymmetry": 0.24, "Vzz_axis": "at 41° to its shortest bond (to Mg)", "isotope": "197Au", "quadrupole_coupling_size_MHz": 133, "highest_NQR_line_MHz": 67.1}, "Au2": {"Vzz_1e21_V_per_m2": 9.92, "asymmetry": 0.77, "Vzz_axis": "along b", "isotope": "197Au", "quadrupole_coupling_size_MHz": 131, "highest_NQR_line_MHz": 71.8}, "In1": {"Vzz_1e21_V_per_m2": 11.7, "asymmetry": 0.47, "isotope": "115In", "quadrupole_coupling_size_MHz": 219, "highest_NQR_line_MHz": 35.9}, "In2": {"Vzz_1e21_V_per_m2": -10.4, "asymmetry": 0.42, "isotope": "115In", "quadrupole_coupling_size_MHz": 194, "highest_NQR_line_MHz": 31.9}, "In3": {"Vzz_1e21_V_per_m2": 7.42, "asymmetry": 0.91, "isotope": "115In", "quadrupole_coupling_size_MHz": 139, "highest_NQR_line_MHz": 21.5}, "In4": {"Vzz_1e21_V_per_m2": -10.8, "asymmetry": 0.01, "isotope": "115In", "quadrupole_coupling_size_MHz": 201, "highest_NQR_line_MHz": 33.6}}}, "ground_state": {"method": "r²SCAN", "program": "dft", "energy_above_hull_meV_per_atom": 127, "magnetic_order": "none"}, "notes_on_the_results": {"notes": ["At Au1, a coarser mesh of k-points changes the gradient by 6%.", "By Löwdin's projections in the DFT code, Au1's d orbitals hold 9.69 electrons, and dxy + dx²−y² − (dxz + dyz)/2 − dz² is +0.02, with z along the axis of Vzz; Au2's d orbitals hold 9.72 electrons, and dxy + dx²−y² − (dxz + dyz)/2 − dz² is −0.06, with z along the axis of Vzz. These counts move charge from anions to cations, so they compare only between sites with like neighbours, and to about 0.03 electron. A positive imbalance makes Vzz more positive, but uneven p orbitals, which aren't counted, often outweigh it.", "The gradient at Au1 and Au2 is less sure than the known error says. Those of linear gold(I) were 11 to 38% too small, and those of square-planar gold(III) up to 1.9 mm/s off, most of all where the measured one is near zero.", "At Mg1, Mg2, In1, In2, In3 and In4, a coarser mesh of k-points may change the gradient by up to a quarter, or by 0.04 × 10²¹ V/m² where it is small.", "Where the asymmetry is near 1, Vzz's sign and axis say little.", "The remaining notes are on the crystal's structure and ground state.", "The crystal's relaxation moved far from the starting structure."]}, "run_times": {"this_property": ["r²SCAN single point with electric field gradients (14 atoms, 720 k-points): 72 s on 16 vCPUs (Intel Xeon).", "r²SCAN single point with electric field gradients on a coarser k-mesh as a check (14 atoms, 300 k-points): 2.1 min on 4 vCPUs (Intel Xeon).", "r²SCAN single point (14 atoms, 300 k-points): 31 s on 16 vCPUs (Intel Xeon).", "Together these used 36 vCPU-minutes."]}}